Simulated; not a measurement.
{"subject": "Segregation of Ni in place of Al to the Σ9 (221)[1-10] symmetric tilt boundary of RuAl (CsCl type)", "series": ["Guests in place of Al at the Σ9 (221)[1-10] symmetric tilt boundary of RuAl (CsCl type), in which the guest changes", "Ni in place of Al at the grain boundaries of RuAl (CsCl type), in which the boundary changes"], "method": "Plane-wave PAW r²SCAN, at a cutoff of 480 eV, with no spin–orbit coupling, zero-point energy or entropy. The periodic cell has 144 sites and one guest for every 0.80 nm² of the boundary, 8.9 Å from its images. Its size is fixed, and its second boundary, whose atoms are held, is 12.2 Å away. The learned potential PET-MAD proposed forms at the boundary from 36 starts. r²SCAN relaxed 4 of those forms, mostly the likeliest to be lowest. The perfect crystal, in a cell of 128 sites, was searched likewise. Throughout, the perfect crystal included, the guest replaces one Al atom. It may prefer another sort of site, which isn't compared here. A guest beside a vacancy wasn't tried, and a large one may lie lower there. Relaxations ran to 0.015 eV/Å, looser than the program's default, on 5 k-points with a Gaussian smearing of 0.25 eV. Each energy is a single point on 30 k-points, at a smearing of 0.15 eV, with a search for lower electronic states, extrapolated to no smearing. In those the program solves a few k-points and interpolates to the rest, which isn't its default, and the search's trials take a coarser mesh. The other cells' meshes are about as dense. The other methods are such single points on r²SCAN's lowest structures, scaled to their own volume of RuAl: PBEsol (360 eV, lengths × 0.9975) and RPBE (360 eV, lengths × 1.0131). Neighbours are an element's atoms up to 1.25 times as far as its nearest. A segregation energy is a form's energy less that of the guest's lowest form in the perfect crystal, so a negative one means that the boundary binds it. Whether the guest would dissolve or precipitate isn't tested.", "known_errors": "In our tests on 6 cases in conducting compounds, twice the area moved the lowest segregation energy by 0.03 eV on average (3% of the mean size, and at most 0.05 eV), and the change in the work of separation by 0.02 eV on average (2% of the mean size, and at most 0.03 eV). Harder searches on other potentials found a form over 0.05 eV lower, in the bulk or at the boundary, in 1 of 20 random cases, and on the faces in 1 of 20. The wider cells were of NiAl, RuAl and TiN, the searches were in those, ZrN and TaN, and neither had a silicide or an antisite.", "lab_check": "Too few measurements could be compared to pass or fail our segregation energies in conducting compounds. Against the only one, a loosely measured free energy in NiAl, r²SCAN bound the guest too strongly, by 438% of the measured size.", "clean_boundary": {"method": "r²SCAN", "crystal": "CsCl type", "sigma": 9, "disorientation_deg": 38.94, "energy_J_m2": 1.582, "excess_volume_A": 0.28, "work_of_separation_J_m2": 3.98, "roomiest_hole_radius_A": 2.03, "roomiest_hole_radius_in_the_bulk_A": 1.67, "repeat_in_coincidence_cells": 1, "found_by": "A search of 1,009 trials on interatomic potentials, ranked by the learned PET-MAD, varied the grains' slide, the boundary's number of atoms and its repeat, at the crystal's composition. r²SCAN relaxed the lowest candidates, and this is the lowest of those that ended soundly, or the simplest that ties with it. Another form lies within 3% of its energy."}, "in_the_perfect_crystal": [{"form": "in place of Al", "r²SCAN": {"site_without_the_guest": {"neighbours": "8 Ru at a mean 2.58 Å and 6 Al at a mean 2.98 Å", "Voronoi_volume_A3": 13.3}, "guest_to_neighbours_A": {"Ru": [2.54, 2.54, 2.54, 2.54, 2.54, 2.54, 2.55, 2.55], "Al": [2.99, 2.99, 2.99, 2.99, 2.99, 2.99]}, "guest_Voronoi_volume_A3": 12.8, "largest_move_of_the_host_A": 0.04, "guest_Bader_charge_e": 0.06, "guest_Hirshfeld_moment_muB": 0.0}, "PBEsol": {"guest_Hirshfeld_moment_muB": 0.0}, "RPBE": {"guest_Hirshfeld_moment_muB": 0.0}}], "at_the_boundary": [{"form": "in place of Al, on the plane (the tightest site)", "such_places_per_nm2": 3.75, "r²SCAN": {"site_without_the_guest": {"neighbours": "6 Ru at a mean 2.48 Å and 5 Al at a mean 2.78 Å", "Voronoi_volume_A3": 12.7}, "guest_to_neighbours_A": {"Ru": [2.35, 2.35, 2.4, 2.4, 2.6, 2.61], "Al": [2.68, 2.69, 2.69, 2.69, 3.03]}, "guest_Voronoi_volume_A3": 12.3, "largest_move_of_the_host_A": 0.07, "guest_Bader_charge_e": -0.34, "guest_Hirshfeld_moment_muB": 0.0, "segregation_energy_eV": -0.2}, "PBEsol": {"guest_Hirshfeld_moment_muB": 0.0}, "RPBE": {"guest_Hirshfeld_moment_muB": 0.0}}, {"form": "in place of Al, 1.7 Å from the plane", "such_places_per_nm2": 7.49, "r²SCAN": {"site_without_the_guest": {"neighbours": "7 Ru at a mean 2.60 Å and 7 Al at a mean 3.00 Å", "Voronoi_volume_A3": 14.1}, "guest_to_neighbours_A": {"Ru": [2.5, 2.61, 2.61, 2.61, 2.61, 2.61, 2.66], "Al": [2.63, 2.63, 2.9, 3.08, 3.08, 3.2, 3.22]}, "guest_Voronoi_volume_A3": 13.8, "largest_move_of_the_host_A": 0.1, "guest_Bader_charge_e": -0.05, "guest_Hirshfeld_moment_muB": 0.3, "segregation_energy_eV": -0.2}}, {"form": "in place of Al, 2.6 Å from the plane", "such_places_per_nm2": 7.49, "r²SCAN": {"site_without_the_guest": {"neighbours": "8 Ru at a mean 2.57 Å and 6 Al at a mean 3.13 Å", "Voronoi_volume_A3": 13.3}, "guest_to_neighbours_A": {"Ru": [2.43, 2.49, 2.49, 2.52, 2.52, 2.55, 2.55, 2.73], "Al": [2.85, 2.97, 2.97, 3.05, 3.51, 3.51]}, "guest_Voronoi_volume_A3": 12.9, "largest_move_of_the_host_A": 0.1, "guest_Bader_charge_e": 0.02, "guest_Hirshfeld_moment_muB": 0.0, "segregation_energy_eV": -0.1}}, {"form": "in place of Al, on the plane (the roomiest site)", "such_places_per_nm2": 3.75, "r²SCAN": {"site_without_the_guest": {"neighbours": "10 Ru at a mean 2.82 Å and 7 Al at a mean 3.35 Å", "Voronoi_volume_A3": 16.3}, "guest_to_neighbours_A": {"Ru": [2.56, 2.56, 2.68, 2.68, 2.7, 2.7, 2.93, 3.01, 3.09, 3.15], "Al": [3.01, 3.14, 3.18, 3.5, 3.5, 3.56, 3.56]}, "guest_Voronoi_volume_A3": 15.9, "largest_move_of_the_host_A": 0.07, "guest_Bader_charge_e": 0.11, "guest_Hirshfeld_moment_muB": 0.55, "segregation_energy_eV": 0.15}}], "lowest_form": {"segregation_energy_eV": {"r²SCAN": -0.2, "PBEsol": -0.27, "RPBE": -0.22}, "agreement": "The methods agree on the sign. In r²SCAN, PBEsol and RPBE the boundary binds the guest. They span 0.07 eV, or 26% of the largest."}, "structure": {"about": "The lowest form at the boundary, relaxed in r²SCAN, in Å, from the guest outwards. The boundary is normal to z.", "cell": [[6.328, 6.328, 0.0], [-6.328, 6.328, 0.0], [0.0, 0.0, 24.43]], "atoms": "Ni 0.00 0.00 0.00; Ru 0.00 0.96 2.14; Ru 0.00 0.95 -2.15; Ru 0.00 -2.06 -1.23; Ru 0.00 -2.06 1.22; Ru 2.06 1.59 0.00; Ru -2.07 1.59 0.00; Al 2.08 -0.45 1.63; Al -2.09 -0.45 1.63; Al 2.08 -0.45 -1.64; Al -2.09 -0.45 -1.64; Al 0.00 3.03 -0.01; Al 0.00 -1.19 3.68; Al 0.00 -1.19 -3.68; Al 2.13 -3.38 -0.01; Al -2.13 -3.38 -0.02; Al 2.12 2.20 2.65; Al -2.13 2.20 2.65; Al 2.12 2.20 -2.65; Al -2.13 2.20 -2.65; Al 4.22 0.09 0.00; Al -4.22 0.09 0.00; Ru 2.08 -2.63 2.91; Ru -2.09 -2.63 2.91; Ru 2.08 -2.63 -2.92; Ru -2.09 -2.63 -2.92; Ru 2.10 0.18 4.14; Ru -2.10 0.18 4.14; Ru 2.10 0.18 -4.14; Ru -2.10 0.18 -4.14; Ru 0.00 3.67 2.93; Ru 0.00 3.67 -2.94; Ru 0.00 -4.74 0.00; Ru 4.21 0.90 2.18; Ru 4.21 0.90 -2.18; Ru -4.22 0.90 2.18; Ru -4.22 0.90 -2.18; Ru 4.21 -2.06 1.26; Ru -4.21 -2.06 1.26; Ru -4.21 -2.06 -1.26; Ru 4.21 -2.06 -1.26; Al 0.00 -4.15 2.65; Al 0.00 -4.15 -2.66; Al 0.00 1.62 4.66; Al 0.00 1.62 -4.66; Al 4.21 -1.20 3.67; Al -4.22 -1.20 3.67; Al 4.21 -1.20 -3.68; Al -4.22 -1.20 -3.68; Ru 0.00 -3.33 5.08; Ru 0.00 -3.33 -5.09; Al 0.00 5.86 1.67; Al 0.00 5.86 -1.67; Ru 0.00 -0.52 6.11; Ru 0.00 -0.52 -6.11; Al 2.11 -1.96 5.54; Al -2.11 -1.96 5.54; Al 2.11 -1.96 -5.55; Al -2.11 -1.96 -5.55; Ru 2.11 3.00 5.08; Ru -2.11 3.00 5.08; Ru 2.11 3.00 -5.09; Ru -2.11 3.00 -5.09; Al 4.21 1.62 4.63; Al -4.22 1.62 4.63; Al 4.21 1.62 -4.64; Al -4.22 1.62 -4.64; Al 2.11 0.93 6.65; Al -2.11 0.93 6.65; Al 2.11 0.93 -6.65; Al -2.11 0.93 -6.65; Al 0.00 4.36 5.55; Al 0.00 4.37 -5.56; Ru 4.21 -0.51 6.10; Ru -4.22 -0.51 6.10; Ru 0.00 -6.16 4.16; Ru 0.00 -6.16 -4.16; Ru 4.21 -0.51 -6.10; Ru -4.22 -0.51 -6.10; Ru 0.00 2.30 7.12; Ru 0.00 2.30 -7.13; Al 0.00 -2.66 7.57; Al 0.00 -2.65 -7.57; Ru 2.11 -1.21 8.04; Ru -2.11 -1.21 8.04; Ru 2.11 -1.21 -8.05; Ru -2.11 -1.21 -8.05; Ru 2.11 -4.03 7.11; Ru -2.11 -4.03 7.11; Ru 2.11 -4.02 -7.12; Ru -2.11 -4.02 -7.12; Al 0.00 0.17 8.53; Al 0.00 0.17 -8.54; Al 0.00 -5.40 6.65; Al 0.00 -5.40 -6.66; Al 2.11 3.68 7.56; Al -2.11 3.68 7.56; Al 2.11 3.68 -7.57; Al -2.11 3.68 -7.57; Al 4.22 0.17 8.53; Al -4.22 0.17 8.53; Al 4.22 0.17 -8.53; Al -4.22 0.17 -8.53; Ru 0.00 5.12 8.05; Ru 0.00 5.12 -8.05; Ru -2.11 1.60 9.27; Ru 2.11 1.60 9.27; Ru 2.11 1.60 -9.28; Ru -2.11 1.60 -9.28; Al 0.00 3.11 9.56; Al 0.00 3.11 -9.57; Ru 0.00 -1.94 10.02; Ru 0.00 -1.94 -10.03; Al 2.11 -3.22 9.56; Al -2.11 -3.22 9.56; Al 2.11 -3.22 -9.56; Al -2.11 -3.22 -9.56; Ru 0.00 -4.73 9.27; Ru 0.00 -4.73 -9.28; Al 2.11 -0.57 10.54; Al -2.11 -0.57 10.54; Al 2.11 -0.57 -10.55; Al -2.11 -0.57 -10.55; Ru 0.00 1.03 10.95; Ru 0.00 1.03 -10.95; Ru 4.22 -1.94 10.02; Ru -4.22 -1.94 10.02; Ru 4.22 -1.94 -10.03; Ru -4.22 -1.94 -10.03; Ru 4.22 1.03 10.95; Ru -4.22 1.03 10.95; Ru 4.22 1.03 -10.95; Ru -4.22 1.03 -10.95; Al 0.00 5.75 10.54; Al 0.00 5.75 -10.55; Al 0.00 -1.12 12.21; Al 2.11 2.30 12.21; Al -2.11 2.30 12.21; Ru 2.11 -2.63 12.21; Ru -2.11 -2.63 12.21; Ru 0.00 3.70 12.21; Al 0.00 -4.03 12.21; Al 4.22 -1.12 12.21; Al -4.22 -1.12 12.21"}, "run_times": ["relaxations with the learned potential PET-MAD, which propose the guest's sites, 2 runs (128 to 144 atoms): 35 to 151 s each on 16 vCPUs (AMD EPYC, Intel Xeon).", "r²SCAN relaxation, 5 runs (128 to 144 atoms): 106 to 796 s each on 8 vCPUs (AMD EPYC, AMD EPYC 9755, Intel Xeon Platinum 8488C).", "r²SCAN single point, with a search for lower electronic states, in the DFT code (128 atoms): 36 s on one H200.", "r²SCAN single point, with a search for lower electronic states, in the DFT code, 6 runs (128 to 144 atoms): 617 to 1,239 s each on 16 vCPUs (AMD EPYC, AMD EPYC 9755, Intel Xeon).", "PBEsol stresses of the perfect crystal, for its lattice, in the DFT code (2 atoms): 5 s on 16 vCPUs (AMD EPYC).", "PBEsol single point, with a search for lower electronic states, in the DFT code, 4 runs (128 to 144 atoms): 79 to 200 s each on 16 vCPUs (AMD EPYC, Intel Xeon).", "RPBE stresses of the perfect crystal, for its lattice, in the DFT code (2 atoms): 5 s on 16 vCPUs (AMD EPYC).", "RPBE single point, with a search for lower electronic states, in the DFT code, 4 runs (128 to 144 atoms): 94 to 416 s each on 16 vCPUs (AMD EPYC, Intel Xeon).", "r²SCAN relaxation, in which at least one calculation stopped for want of memory, 3 runs: 795 to 1,063 s each on 8 vCPUs (AMD EPYC 9755).", "r²SCAN relaxation, 3 runs (144 atoms): 353 to 585 s each on 16 vCPUs (AMD EPYC, AMD EPYC 9755, Intel Xeon 6975P-C)."]}